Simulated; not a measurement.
{"formula": "Ti5TaRu4", "space_group": "P4/mmm", "property": "relaxed structure and formation energy", "method": {"name": "r²SCAN", "program": "dft", "known_error": "On alloys and other crystals with few anions or none in our tests, it missed measured formation enthalpies by 0.05 eV per atom and volumes by 1.5% on average. Its competing phases and elements may have used any of our builds. Put on one zero, their energies agreed within 0.13 meV per atom in nine of ten, but about one magnetic run in fifty ended in another state."}, "notes": ["A learned potential took the relaxation's first steps, and DFT finished it. No distortion of lower symmetry was looked for, except any that an order of spins or orbitals brings, so the crystal may be unstable against one.", "The values with spin–orbit coupling rest on a further run, with no atom moved. All the others leave it out.", "The hull is built from a list of measured and predicted phases of these elements, in the same method. Most of those were relaxed by a learned potential and then loosely by DFT, which in a few left the potential's cell as it was.", "In our tests the cohesive energies of 22 transition metals missed by 0.4 eV per atom on average, and a compound carries its elements' errors in proportion.", "The states at the Fermi level are averaged over about 0.1 eV.", "A label such as Ti1 counts that element's sites, in the structure's order.", "The formation energy is relative to ω-Ti (lower in r²SCAN than its usual form), bcc Ta and hcp Ru.", "Our list of phases has no other structure of this formula, so none was compared."], "structure": {"cell": {"a": 3.07, "c": 15.913}, "sites": [["Ti", "1a", 0, 0, 0], ["Ti", "2g", 0, 0, 0.1928], ["Ti", "2g", 0, 0, 0.3843], ["Ta", "1d", 0.5, 0.5, 0.5], ["Ru", "2h", 0.5, 0.5, 0.0963], ["Ru", "2h", 0.5, 0.5, 0.289]], "relaxed_in": "r²SCAN", "before_relaxation": {"source": "a calculated one from the Alexandria database", "space_group": "P4/mmm", "cell": {"a": 3.083, "c": 15.992}, "sites": [["Ti", "1a", 0, 0, 0], ["Ti", "2g", 0, 0, 0.1934], ["Ti", "2g", 0, 0, 0.3854], ["Ta", "1d", 0.5, 0.5, 0.5], ["Ru", "2h", 0.5, 0.5, 0.0965], ["Ru", "2h", 0.5, 0.5, 0.2895]]}}, "values": {"formation_energy_eV_per_atom": -0.665, "energy_above_hull_meV_per_atom": 16, "cohesive_energy_eV_per_atom": 6.32, "band_gap_eV": 0.0, "states_at_fermi_level_per_eV_per_atom": 0.48, "unenhanced_sommerfeld_coefficient_mJ_per_K2_per_mol_of_atoms": 1.14, "density_g_per_cm3": 9.13, "volume_Å3_per_atom": 15.0, "magnetic_order": "none", "formation_energy_with_spin_orbit_eV_per_atom": -0.667, "band_gap_with_spin_orbit_eV": 0.0, "states_at_fermi_level_with_spin_orbit_per_eV_per_atom": 0.48, "dimensions_of_bonding": 3, "is_polar": false, "nearest_neighbours_Å": {"Ti–Ru": 2.65, "Ti–Ta": 2.85}, "neighbours": {"Ti1": "8 Ru at 2.66 Å and 6 Ti at 3.07 Å", "Ti2": "8 Ru at 2.66 Å and 6 Ti (1 at 3.05 and 5 at 3.07 Å)", "Ti3": "4 Ru at 2.65 Å, 4 Ta at 2.85 Å and 5 Ti (1 at 3.05 and 4 at 3.07 Å)", "Ta": "8 Ti at 2.85 Å, 4 Ta at 3.07 Å and 2 Ru at 3.36 Å", "Ru1": "8 Ti at 2.66 Å and 6 Ru (1 at 3.06 and 5 at 3.07 Å)", "Ru2": "8 Ti (4 at 2.65 and 4 at 2.66 Å), 5 Ru at 3.07 Å and 1 Ta at 3.36 Å"}, "lowest_mixture_of_other_formulas": [{"formula": "Ti3Ru2", "space_group": "I4/mmm", "share_of_atoms": 0.5, "formation_energy_eV_per_atom": -0.688, "structure_is_from": "our own calculations"}, {"formula": "TiRu", "space_group": "Pm-3m", "share_of_atoms": 0.4, "formation_energy_eV_per_atom": -0.839, "structure_is_from": "the Materials Project"}, {"formula": "Ta", "space_group": "P-42_1m", "share_of_atoms": 0.1, "formation_energy_eV_per_atom": -0.01, "lies_below_the_elements_reference": true, "structure_is_from": "the Materials Project"}], "energy_above_that_mixture_meV_per_atom": 16}, "notes_on_the_results": {"notes": ["No lower state came from starting with parallel or opposed spins."]}, "run_times": {"relaxation_and_ground_state": ["The learned potential PET-MAD, first guess at the structure, which DFT may not use (10 atoms): 11 s on 4 vCPUs (AMD EPYC).", "r²SCAN single point, 7 runs (10 atoms): from 10 s (64 k-points, spin-polarised) to 23 s (256 k-points, spin-polarised, light settings) on 4 vCPUs (AMD EPYC), summing to 1.8 min.", "r²SCAN single point, 4 runs (20 atoms, 128 k-points, spin-polarised, light settings): 12 to 21 s each on 16 vCPUs (AMD EPYC), summing to 60 s.", "r²SCAN relaxation, 2 runs (10 atoms): 9 s (288 k-points, 5 steps) and 9 s (576 k-points, 4 steps) on 16 vCPUs (AMD EPYC).", "r²SCAN single point with band energies (10 atoms, 324 k-points, bands at 162 k-points): 11 s on 16 vCPUs (AMD EPYC).", "r²SCAN single point with density of states (10 atoms, 162 k-points, 1,296-point k-mesh for the density of states): 18 s on 4 vCPUs (AMD EPYC).", "r²SCAN+SOC single point with density of states (10 atoms, 162 k-points, 1,296-point k-mesh for the density of states): 23 s on 16 vCPUs (AMD EPYC).", "Together these used 39 vCPU-minutes."]}}